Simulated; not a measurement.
{"formula": "BaLaAuSe3", "space_group": "P2_1/m", "property": "Mössbauer parameters", "of": {"nucleus": "197Au"}, "method": {"name": "r²SCAN+rVV10", "program": "dft", "known_error": "Those of linear gold(I) were 11 to 38% too small, and those of square-planar gold(III) up to 1.9 mm/s off, most of all where the measured one is near zero."}, "notes": ["Spin–orbit coupling is left out, which can move the gradients at and beside Au. In our tests it moved some heavy elements' by next to nothing, and Bi's in Bi₂Se₃ by over half.", "The line was fitted to shifts from −1.47 to +2.45 mm/s, so one outside that range may be further off."], "caution": "The crystal's structure or ground state is in some doubt; see the notes after the results.", "structure": {"cell": {"a": 8.911, "b": 4.311, "c": 9.505, "beta": 103.9}, "sites": [["Ba", "2e", 0.1906, 0.25, 0.2392], ["La", "2e", 0.6766, 0.25, 0.1695], ["Au", "2e", 0.0979, 0.25, 0.5861], ["Se", "2e", 0.0978, 0.25, 0.8657], ["Se", "2e", 0.5628, 0.25, 0.8409], ["Se", "2e", 0.7598, 0.25, 0.4901]], "relaxed_in": "r²SCAN+rVV10", "starting_structure": "a calculated one from the Alexandria database"}, "values": {"sites": {"Au": {"isomer_shift_mm_per_s": null, "quadrupole_splitting_mm_per_s": 1.18, "Vzz_1e21_V_per_m2": 11.0, "asymmetry": 0.21, "Vzz_axis": "at 65° to its shortest bond (to Se)"}}}, "ground_state": {"method": "r²SCAN+rVV10", "program": "dft", "energy_above_hull_meV_per_atom": 53, "magnetic_order": "none"}, "notes_on_the_results": {"notes": ["The parameters are for atoms at rest. Velocities are for the γ ray of 77.3 keV. The splitting has the sign of eQVzz, for the ground level's tabulated quadrupole moment Q of +547 mb (Stone, IAEA, INDC(NDS)-0833, 2021).", "At Au the isomer shift comes out as −1.67 mm/s.", "By Löwdin's projections in the DFT code, Au's d orbitals hold 9.75 electrons, and dxy + dx²−y² − (dxz + dyz)/2 − dz² is −0.01, with z along the axis of Vzz. These counts move charge from anions to cations, so they compare only between sites with like neighbours, and to about 0.03 electron. A positive imbalance makes Vzz more positive, but uneven p orbitals, which aren't counted, often outweigh it.", "The isomer shift is against a source in Pt, from the density at the nucleus by a straight line that is fitted to the measured shifts of 12 sites. It misses those by nearly a fifth of their range, so the shift isn't given as a value.", "The remaining notes are on the crystal's structure and ground state.", "Another structure of this formula, one built by analogy with a form of BaGdAuSe₃, in space group Cmcm, lies 44 meV per atom below the crystal.", "At its size, the gap in r²SCAN+rVV10 is typically 20 to 40% too narrow, by our tests, and can be under half the real one."]}, "run_times": {"this_property": ["r²SCAN+rVV10 single point with electric field gradients (12 atoms, 100 k-points): 68 s on 4 vCPUs (Intel Xeon).", "r²SCAN+rVV10 single point (12 atoms, 100 k-points): 17 s on 16 vCPUs (AMD EPYC).", "Together these used 9.1 vCPU-minutes."]}}